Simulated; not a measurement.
{"formula": "Sc4Zn3Si", "space_group": "R-3m", "property": "Bader charges", "method": {"name": "r²SCAN, with Bader's analysis of the density", "program": "our DFT code", "known_error": "In our tests on over 100 crystals, our DFT code's and VASP's mean charges of an element differed by 0.01 e in the median, and by about 0.3 e at most, in perchlorates, where our DFT code's match a calculation with all the electrons."}, "notes": ["Sites are numbered by element in the order of the structure's list, and are given only where an element's atoms differ by 0.05 e or more.", "A Bader charge is not an oxidation state: in a salt it's usually smaller, and in an alloy it also counts how the atoms share the space.", "Our own script averages the atoms' charges, and gives any maximum of the density on a bond between two like atoms of a non-metal or metalloid to those atoms.", "Electrons between the atoms, as in an electride, count as an atom's unless the density has a maximum there."], "values": {"mean_charges_e": {"Sc": 1.42, "Zn": -1.22, "Si": -2.01}, "charges_of_unlike_sites_e": {"Zn1": -1.26, "Zn2": -1.2}, "mean_basin_volumes_Å3": {"Sc": 12.1, "Zn": 22.7, "Si": 28.4}}, "structure": {"cell": {"a": 4.674, "c": 22.975}, "sites": [["Sc", "6c", 0, 0, 0.1266], ["Sc", "6c", 0, 0, 0.3772], ["Zn", "3a", 0, 0, 0], ["Zn", "6c", 0, 0, 0.2564], ["Si", "3b", 0, 0, 0.5]], "relaxed_in": "r²SCAN", "starting_structure": "a calculated one from the Alexandria database"}, "ground_state": {"method": "r²SCAN", "program": "our DFT code", "energy_above_hull_meV_per_atom": 59, "magnetic_order": "none"}, "run_times": {"this_property": ["Our DFT code, r²SCAN single point with Bader charges (8 atoms, 784 k-points): 21 s on 4 vCPUs (AMD EPYC)."]}}